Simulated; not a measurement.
{"formula": "Y3IrIn3Ge2", "space_group": "P-62m", "property": "relaxed structure and formation energy", "method": {"name": "r²SCAN", "program": "dft", "known_error": "On alloys and other crystals with few anions or none in our tests, it missed measured formation enthalpies by 0.05 eV per atom and volumes by 1.5% on average. Its competing phases and elements may have used any of our builds. Put on one zero, their energies agreed within 0.13 meV per atom in nine of ten, but about one magnetic run in fifty ended in another state."}, "notes": ["A learned potential took the relaxation's first steps, and DFT finished it. No distortion of lower symmetry was looked for, except any that an order of spins or orbitals brings, so the crystal may be unstable against one.", "The values with spin–orbit coupling rest on a further run, with no atom moved. All the others leave it out.", "The hull is built from a list of measured and predicted phases of these elements, in the same method. Most of those were relaxed by a learned potential and then loosely by DFT, which in a few left the potential's cell as it was.", "In our tests the cohesive energies of 22 transition metals missed by 0.4 eV per atom on average, and a compound carries its elements' errors in proportion.", "The states at the Fermi level are averaged over about 0.1 eV.", "The formation energy is relative to hcp Y (ferromagnetic in r²SCAN, unlike the real metal; the moments lower that metal by about 40 meV per Y atom), fcc Ir, tetragonal In and diamond Ge.", "Our list of phases has no other structure of this formula, so none was compared."], "structure": {"cell": {"a": 7.273, "c": 4.321}, "sites": [["Y", "3f", 0.4046, 0, 0], ["Ir", "1a", 0, 0, 0], ["In", "3g", 0.7572, 0, 0.5], ["Ge", "2d", "1/3", "2/3", 0.5]], "relaxed_in": "r²SCAN", "before_relaxation": {"source": "a calculated one from the Alexandria database", "space_group": "P-62m", "cell": {"a": 7.332, "c": 4.325}, "sites": [["Y", "3f", 0.4037, 0, 0], ["Ir", "1a", 0, 0, 0], ["In", "3g", 0.7563, 0, 0.5], ["Ge", "2d", "1/3", "2/3", 0.5]]}}, "values": {"formation_energy_eV_per_atom": -0.823, "energy_above_hull_meV_per_atom": 0, "cohesive_energy_eV_per_atom": 4.65, "band_gap_eV": 0.0, "states_at_fermi_level_per_eV_per_atom": 0.23, "unenhanced_sommerfeld_coefficient_mJ_per_K2_per_mol_of_atoms": 0.54, "density_g_per_cm3": 7.96, "volume_Å3_per_atom": 21.99, "magnetic_order": "none", "formation_energy_with_spin_orbit_eV_per_atom": -0.823, "band_gap_with_spin_orbit_eV": 0.0, "states_at_fermi_level_with_spin_orbit_per_eV_per_atom": 0.23, "dimensions_of_bonding": 3, "is_polar": false, "nearest_neighbours_Å": {"Ir–In": 2.79, "In–Ge": 2.81, "Y–Ir": 2.94}, "neighbours": {"Y": "1 Ir at 2.94 Å, 4 Ge at 3.09 Å and 6 In at 3.35 Å", "Ir": "6 In at 2.79 Å and 3 Y at 2.94 Å", "In": "2 Ir at 2.79 Å, 2 Ge at 2.81 Å, 2 In at 3.06 Å and 6 Y at 3.35 Å", "Ge": "3 In at 2.81 Å and 6 Y at 3.09 Å"}, "shortest_distances_of_other_pairs_Å": {"Y–Y": 3.83}, "lowest_mixture_of_other_formulas": [{"formula": "Y2IrGe2", "space_group": "C2/m", "share_of_atoms": 0.556, "formation_energy_eV_per_atom": -1.018, "structure_is_from": "Alexandria"}, {"formula": "YIn3", "space_group": "Pm-3m", "share_of_atoms": 0.444, "formation_energy_eV_per_atom": -0.528, "structure_is_from": "the Materials Project"}], "energy_above_that_mixture_meV_per_atom": -23}, "notes_on_the_results": {"notes": ["The relaxed crystal is itself among the listed phases, one from Alexandria.", "No lower state came from starting with parallel spins."]}, "run_times": {"relaxation_and_ground_state": ["The learned potential PET-MAD, first guess at the structure, which DFT may not use (9 atoms): 14 s on 4 vCPUs (AMD EPYC).", "r²SCAN single point, 5 runs (9 atoms): from 12 s (200 k-points, light settings) to 24 s (588 k-points) on 4 vCPUs (AMD EPYC), summing to 85 s.", "r²SCAN relaxation (9 atoms, 225 k-points, 5 steps): 20 s on 4 vCPUs (AMD EPYC).", "r²SCAN single point with band energies (9 atoms, 324 k-points, bands at 116 k-points): 14 s on 16 vCPUs (AMD EPYC).", "r²SCAN single point with density of states (9 atoms, 112 k-points, 896-point k-mesh for the density of states): 21 s on 4 vCPUs (AMD EPYC).", "r²SCAN+SOC single point with density of states (9 atoms, 112 k-points, 896-point k-mesh for the density of states): 18 s on 16 vCPUs (AMD EPYC).", "Together these used 18 vCPU-minutes."]}}